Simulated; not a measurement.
{"formula": "LaV2O6(IO3)", "space_group": "Pbcm", "property": "point defect", "of": {"defect": "La on V's site", "site": ["V", "4c", 0.4726, 0.25, 0]}, "method": {"name": "HSE06 supercell at one k-point, with the atoms held where r²SCAN left them after a search in PBEsol, and corrected for its size", "program": "VASP 6.6.1, with our DFT code for the band gap and the permittivities, and pydefect 0.10.1 for the correction"}, "notes": ["Where La has a partly filled d or f shell, its levels are less sure, since its structures and spins come from semilocal functionals, and a hybrid too can misplace such a shell.", "This La has no valence electron left to give once the defect's charge is −2, so at +2 the further holes are on the host's atoms. Only the nearest neighbours are listed, so longer bonds may be left out.", "In such a compound of V, HSE06's gap may be too wide as well as too narrow, and the levels' depths err with it.", "The remaining notes are on the crystal's structure and ground state.", "In our tests on thirteen oxides of pentavalent V, the gap in r²SCAN was from 13% narrower than the measured one to 30% wider, and more often wider."], "caution": "Some of these results are doubtful; see the notes after them.", "structure": {"cell": {"a": 7.105, "b": 14.63, "c": 7.285}, "sites": [["La", "4d", 0.1521, 0.0485, 0.25], ["V", "4c", 0.4726, 0.25, 0], ["V", "4d", 0.1789, 0.7711, 0.25], ["I", "4d", 0.2961, 0.4421, 0.25], ["O", "4c", 0.7442, 0.25, 0], ["O", "4d", 0.0095, 0.6951, 0.25], ["O", "4d", 0.0833, 0.8735, 0.25], ["O", "4d", 0.4619, 0.7768, 0.25], ["O", "4d", 0.4773, 0.9953, 0.25], ["O", "8e", 0.1761, 0.5082, 0.0718], ["O", "8e", 0.3404, 0.1591, 0.0416]], "relaxed_in": "r²SCAN", "starting_structure": "a measured one from the Crystallography Open Database"}, "values": {"host_band_gap_eV": 3.95, "stable_charges": null, "transition_levels": [{"charges": "+2/+1", "above_valence_band_eV": 1.09, "below_conduction_band_eV": 2.87}, {"charges": "+1/-2", "above_valence_band_eV": null, "below_conduction_band_eV": null}]}, "ground_state": {"method": "r²SCAN", "program": "our DFT code", "energy_above_hull_meV_per_atom": 0, "magnetic_order": "none"}, "notes_on_the_results": {"notes": ["Charges from +2 to −2 were calculated, in a supercell of 104 atoms whose images lie 10.2 Å apart. There, at one mean-value k-point, away from Γ, VASP relaxed 18 defect structures with PBEsol, and then, with r²SCAN, the best at each charge that the defect held. A relaxation stops, often at its first step in the second functional, once it is predicted to gain under 4 meV more in the first or 8 meV in the second, and that gain is counted. One that runs out of steps may have up to 50 meV left. The size correction (after Kumagai and Oba) uses a static permittivity of 12 to 22 by axis. Of two sites it is on the one that is lowest at a charge of −2, by 0.35 eV in PBEsol. Its other charges were started only there, and on another site its levels may differ.", "VASP then ran HSE06 on five of the defect's structures and on the perfect cell, with the atoms held. Those are the states that were stable in r²SCAN or might become so, with any other spin that lay lowest in PBEsol but that neither of the two could hold, and the hybrid hasn't tested any other charge. The valence-band top is the perfect cell's highest level, moved by r²SCAN's step from its k-point to the true top, and the gap of 4.0 eV is HSE06's by our DFT code. These values leave out spin–orbit coupling, which hardly changes the ground state's gap.", "The study in r²SCAN has these doubts. The closed shell at a charge of 0 came out unstable beside a stable open one, from whose structure it wasn't started. So a lower form or spin of it may have been missed, and its energy and levels aren't settled. That charge may be the lowest in mid-gap, so the energy there isn't settled. The hybrid ran only on its structures, so a level beside a charge of 0 isn't settled here either.", "As the Fermi level rises through the gap, the defect's charge seems to go from +2 to +1, then −2. (+2/+1) lies 1.09 eV above the valence-band top and 2.87 eV below the conduction-band bottom. (+1/−2) isn't settled, and came out 2.18 eV above the valence-band top and 1.77 eV below the conduction-band bottom. It takes more than one electron at once (negative U), and there the charge 0 lies 0.52 eV higher and −1 lies 0.71 eV higher.", "Counting from the valence-band top, the study from r²SCAN's energies, in the same gap, has (+2/+1) at 1.14 eV; (+1/−2) at 2.13 eV. Not all of that study's levels are settled.", "At a charge of −2, it has 5 O at 2.22 to 2.47 Å, where V had 5 O at 1.66 to 1.93 Å, and lies 0.3 Å off the site, and 2 O atoms have moved 0.8 Å away from the defect's site. At a charge of +1, with one unpaired electron and 92% of the atoms' spin on two O, it has 9 O at 2.43 to 2.70 Å, where V had 5 O at 1.66 to 1.93 Å, and lies 1.8 Å off the site, and one O atom has moved 1.5 Å off its site, and two O have formed a bond of 1.34 Å. At a charge of +2, it has 7 O at 2.31 to 2.72 Å, where V had 5 O at 1.66 to 1.93 Å, and lies 0.8 Å off the site, and 2 O atoms have moved 1.1 to 1.2 Å off their sites.", "At a charge of +1, HSE06 leaves a force of 1.2 eV/Å, net of any in the perfect cell, on an atom, so that state might gain up to some tenths of an eV by relaxing."], "on_the_method": {"known_error": "This sort of defect wasn't checked systematically, but donors' levels deeper than 0.1 eV were 0.3 eV from measured ones on average, and anion vacancies' 0.5 eV."}}, "run_times": {"this_property": ["Our DFT code, r²SCAN single point (52 atoms, 18 k-points): 28 s on 4 vCPUs (AMD EPYC).", "Our DFT code, HSE06 single point with band energies (52 atoms, 18 k-points, bands at 1 k-point): 7.7 min on 32 vCPUs (AMD EPYC).", "Our DFT code, r²SCAN single point with band energies (52 atoms, 24 k-points, bands at 4 k-points): 16 s on 16 vCPUs (AMD EPYC).", "Our DFT code, r²SCAN DFPT Γ-point phonons, permittivity and Born charges with their ground state (52 atoms, 24 k-points, further k-points of its own for the field's response): 6.4 min on 16 vCPUs (AMD EPYC).", "pydefect, finite-size charge corrections, 22 runs: 2 to 5 s each on 4 vCPUs, summing to 59 s.", "Its runs, timed or not, include those on the perfect crystal, and the semilocal search for the defect's structures."]}}